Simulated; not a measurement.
{"film": "amorphous SiOₓ with x = 1.75", "guest": "Sc", "method": "Plane-wave PAW DFT in our DFT code, at Γ, in fixed periodic cells with one added atom of the guest. Many starts were proposed by a learned potential, and r²SCAN found every structure here, with a cutoff of 330 eV, coarse grids and a held total spin. Energies are single points at those structures, with a free spin and the program's search for lower electronic states, in r²SCAN, r²SCAN+rVV10 and PBEsol at 570 eV, and in HSE06 and DD-PBE0 at 510 eV. (The cutoffs are smooth, and the program's warnings quote their upper ends, 10% higher.) Another method may prefer another site, spin or path than r²SCAN's. DD-PBE0 is PBE0 with 1/ε∞ of exact exchange, here 0.43. A full shell with a wide gap was tested for a magnetic state only in r²SCAN. There is no spin–orbit coupling, and no thermal or zero-point term. A cell's highest filled and lowest empty Kohn–Sham levels are given where they lie at the guest, shifted for its images, which can put them outside the gap.", "cells": "The film is modelled by 5 periodic cells, with no surface, which were chosen from 12 for a low energy and a wide gap. Each was built from chosen groups, with no dangling bond, by Wooten, Winer and Weaire's bond switching on our own rough springs, at a chosen 2.2 g/cm³, so its chemistry is assumed, and a deposited film has more defects. The learned potential PET-MAD-S 1.6 then relaxed each, with or without a brief anneal, and kept whichever of 30 or more local disturbances lowered it, and r²SCAN+rVV10 relaxed it to zero stress. This record uses 2 of them.", "check_against_measurements": "We found no measured energy of solution or charge level to check these against. Ten ions' bonds in silica, two silicate glasses and As₂Se₃ were a mean of 3.7% from those in X-ray absorption, and mostly too long, which missed our mark of 3%. The measured ions have compensating charges nearby, which these lack, and six are in a glass of another composition.", "known_errors": "Cells scatter by a median 0.14 eV, and in 10 trials another seed's first search moved the stablest energy by a mean of 0.15 eV (each about 6% of a typical one), and at worst by 0.65 eV. In cells four times as large, 9 energies at charge +1 moved by a mean of 0.02 eV (about 1%), 16 at +2 by 0.10 eV (2%), and 10 at higher charges by 0.25 eV (5%), and at worst by 0.53 eV. About a tenth of charged sites have a potential that is centred away from the guest, and can be further off. VASP's r²SCAN, at the same structures, differed from 21 energies of solution by a mean of 0.04 eV (1.5%). A search twice as hard found a site over 0.1 eV lower for 16 of 81 charges, and ended that much higher for 3. Real films have rarer and deeper sites, and other defects, than a few small cells do, and their density may differ.", "film_alone": {"atoms_in_a_cell": {"Si": 40, "O": 70}, "density_g_per_cm3": 2.28, "r²SCAN_permittivity_at_Γ_as_a_median_of_three_cells": {"static": 4.16, "optical": 2.35}, "gap_at_Γ_eV": {"r²SCAN": 4.88, "r²SCAN+rVV10": 4.83, "PBEsol": 4.38, "HSE06": 5.78, "DD-PBE0": 8.06}}, "definitions": "An energy of solution is that of moving one atom from its own crystal (hcp Sc, relaxed in each semilocal method on a dense mesh), or from the vacuum, to the lowest site found in a cell. Any electrons go to or from the middle of that method's gap. A real contact sets another Fermi level, and each eV higher adds the charge × 1 eV, so a negative energy needn't mean that the metal dissolves. A charge is the whole cell's, and needn't be the guest's oxidation state. Its images are corrected by Kumagai and Oba's scheme. Charges from 0 to +3 were tried. A learned potential relaxed over 100 starts in a cell, in its voids and its bonds, and at each charge r²SCAN relaxed the lowest few and some others. The guest replaces no atom, so a slow reaction with the film could end lower. A charge has values only if r²SCAN leaves no loose electron, hole or spin in the film in at least half of the cells, though the film's own bonds may take up or give a pair of electrons. A level under 0 or over the gap lies in a band. Two of the film's atoms count as bonded up to 0.33 Å over their covalent radii's sum, unless both are Si, Ge, B or P and they share two or more N, O or C neighbours. A bond is listed as broken or made only if their distance also changes by over 0.5 Å, and a metal's contacts with metals, Si or Ge aren't listed.", "stablest_charge_at_mid-gap": {"r²SCAN": "+1", "r²SCAN+rVV10": "+1", "PBEsol": "+1", "HSE06": "+1", "DD-PBE0": "+1"}, "its_mean_energy_of_solution_eV": {"from_its_crystal": {"r²SCAN": 0.12, "r²SCAN+rVV10": -0.04, "PBEsol": 0.08}, "from_the_free_atom": {"r²SCAN": -3.89, "r²SCAN+rVV10": -4.23, "PBEsol": -4.46, "HSE06": -3.49, "DD-PBE0": -3.3}}, "references'_moments_μB": {"the_free_atom": 1.0, "an_atom_of_its_crystal": {"r²SCAN": 0.7, "r²SCAN+rVV10": 0.7, "PBEsol": 0.0}}, "mean_charge_levels_over_the_valence_edge_eV": {"r²SCAN": {"+3/+2": 0.28, "+2/+1": 1.06, "+1/0": 3.12}, "r²SCAN+rVV10": {"+3/+2": 0.31, "+2/+1": 1.04, "+1/0": 3.1}, "PBEsol": {"+3/+2": 0.38, "+2/+1": 0.57, "+1/0": 3.13}, "HSE06": {"+3/+2": 0.69, "+2/+1": 1.75, "+1/0": 3.72}, "DD-PBE0": {"+3/+2": 1.73, "+2/+1": 3.37, "+1/0": 4.88}}, "methods_agree_on": {"the_stablest_charge": true, "the_sign_from_its_crystal": false, "the_sign_from_the_free_atom": true}, "by_charge": {"0": {"mean_from_its_crystal_eV": {"r²SCAN": 0.79, "r²SCAN+rVV10": 0.65, "PBEsol": 1.02}, "mean_from_the_free_atom_eV": {"r²SCAN": -3.22, "r²SCAN+rVV10": -3.55, "PBEsol": -3.52, "HSE06": -2.66, "DD-PBE0": -2.45}, "r²SCAN_lowest_sites": {"cell 1": {"from_its_crystal_eV": 0.73, "film's_bonds_changed": {"broken": {"Si–O": 1}}, "neighbours_Å": "O 1.96, O 2.19, O 2.26, O 2.38, O 2.42, O 2.86", "cell's_moment_μB": 1.0, "guest's_Hirshfeld_moment_μB": 0.68, "highest_filled_level": {"over_the_film's_valence_edge_eV": 3.61, "share_on_the_guest": 0.64}, "lowest_empty_level": {"over_the_film's_valence_edge_eV": 4.72, "share_on_the_guest": 0.61}, "atoms_within_3.6_Å_of_the_guest_xyz": "O -1.23 0.42 1.46; O 2.15 0.15 0.40; O 0.69 -1.63 1.41; O 0.07 2.36 -0.26; O 1.39 -1.77 -0.92; O -2.28 1.48 -0.88; Si 2.28 -1.65 0.59; O -2.49 -1.78 -0.48; Si -1.44 2.85 -0.76; Si -1.29 0.35 3.04; Si 0.44 -2.97 -1.47; Si 3.25 1.21 -0.17; Si 1.24 3.29 0.51; O 1.59 1.17 -2.95; Si 0.14 -2.20 2.83"}, "cell 2": {"from_its_crystal_eV": 0.86, "film's_bonds_changed": {"broken": {"Si–O": 1}}, "neighbours_Å": "O 1.93, O 2.35, O 2.43, Si 2.76", "cell's_moment_μB": 1.0, "guest's_Hirshfeld_moment_μB": 0.84, "highest_filled_level": {"over_the_film's_valence_edge_eV": 3.17, "share_on_the_guest": 0.79}, "lowest_empty_level": {"over_the_film's_valence_edge_eV": 4.59, "share_on_the_guest": 0.54}, "atoms_within_3.6_Å_of_the_guest_xyz": "O -0.12 0.05 1.93; O 0.92 -2.00 -0.83; O 1.15 0.06 -2.14; Si -0.44 2.70 0.40; Si 1.89 -1.40 -2.01; O -1.92 2.23 1.05; Si 0.79 0.27 3.20; O -0.40 -3.48 0.77"}}}, "+1": {"mean_from_its_crystal_eV": {"r²SCAN": 0.12, "r²SCAN+rVV10": -0.04, "PBEsol": 0.08}, "mean_from_the_free_atom_eV": {"r²SCAN": -3.89, "r²SCAN+rVV10": -4.23, "PBEsol": -4.46, "HSE06": -3.49, "DD-PBE0": -3.3}, "r²SCAN_lowest_sites": {"cell 1": {"from_its_crystal_eV": 0.08, "charge_correction_in_that_eV": 0.44, "film's_bonds_changed": {"broken": {"Si–O": 1}}, "neighbours_Å": "O 1.85, O 2.17, O 2.19, O 2.31, O 2.42, O 2.63, O 2.67", "cell's_moment_μB": 0, "highest_filled_level": {"over_the_film's_valence_edge_eV": -0.23, "share_on_the_guest": 0.01}, "lowest_empty_level": {"over_the_film's_valence_edge_eV": 2.64, "share_on_the_guest": 0.81}, "atoms_within_3.6_Å_of_the_guest_xyz": "O -0.89 0.58 1.51; O 2.13 0.23 0.32; O 0.74 -1.57 1.34; O 1.27 -1.65 -1.00; O 0.25 2.38 -0.32; O -2.02 -1.60 -0.50; O -2.06 1.46 -0.88; Si 2.30 -1.57 0.46; Si -1.25 2.88 -0.82; Si -1.07 0.43 3.11; Si 0.59 -3.03 -1.58; Si 0.29 -2.17 2.81; Si 3.35 1.23 -0.23"}, "cell 2": {"from_its_crystal_eV": 0.15, "charge_correction_in_that_eV": 0.41, "film's_bonds_changed": {"broken": {"Si–O": 1}}, "neighbours_Å": "O 1.85, O 2.03, O 2.14, O 2.30, O 2.32, O 2.48", "cell's_moment_μB": 0, "highest_filled_level": {"over_the_film's_valence_edge_eV": 0.13, "share_on_the_guest": 0.01}, "lowest_empty_level": {"over_the_film's_valence_edge_eV": 3.07, "share_on_the_guest": 0.76}, "atoms_within_3.6_Å_of_the_guest_xyz": "O -0.24 1.35 -1.24; O 1.06 0.63 1.61; O -1.43 0.87 1.34; O 0.67 -1.97 -0.98; O -2.14 -0.86 -0.21; O 2.18 0.07 -1.19; Si -2.86 0.34 0.74; Si 2.13 -1.51 -1.63; Si -0.38 1.52 2.69; Si 2.48 0.14 2.29; Si -0.89 2.61 -2.02; Si -2.66 -2.18 -1.06"}}}, "+2": {"mean_from_its_crystal_eV": {"r²SCAN": 1.49, "r²SCAN+rVV10": 1.33, "PBEsol": 1.69}, "mean_from_the_free_atom_eV": {"r²SCAN": -2.52, "r²SCAN+rVV10": -2.86, "PBEsol": -2.84, "HSE06": -2.35, "DD-PBE0": -2.64}, "r²SCAN_lowest_sites": {"cell 1": {"from_its_crystal_eV": 1.5, "charge_correction_in_that_eV": 1.56, "film's_bonds_changed": "none", "neighbours_Å": "O 2.24, O 2.24, O 2.28, O 2.32, O 2.52, O 2.62", "cell's_moment_μB": 1.0, "guest's_Hirshfeld_moment_μB": 0.85, "highest_filled_level": {"over_the_film's_valence_edge_eV": 1.08, "share_on_the_guest": 0.83}, "lowest_empty_level": {"over_the_film's_valence_edge_eV": 2.17, "share_on_the_guest": 0.72}, "atoms_within_3.6_Å_of_the_guest_xyz": "O -0.96 0.89 -1.82; O 0.16 -2.22 -0.29; O 1.24 0.18 1.90; O -1.37 -1.19 1.45; O 2.48 -0.35 -0.29; O -2.03 1.63 0.31; Si -1.01 -2.65 0.80; Si 2.77 0.18 1.24; Si -2.11 1.99 -1.28; Si -0.41 0.67 -3.41; O 0.24 -0.78 -3.44; Si -1.80 -0.68 2.97"}, "cell 2": {"from_its_crystal_eV": 1.49, "charge_correction_in_that_eV": 1.52, "film's_bonds_changed": "none", "neighbours_Å": "O 2.20, O 2.26, O 2.27, O 2.31, O 2.36, O 2.39", "cell's_moment_μB": 1.0, "guest's_Hirshfeld_moment_μB": 0.76, "highest_filled_level": {"over_the_film's_valence_edge_eV": 1.12, "share_on_the_guest": 0.75}, "lowest_empty_level": {"over_the_film's_valence_edge_eV": 2.28, "share_on_the_guest": 0.74}, "atoms_within_3.6_Å_of_the_guest_xyz": "O -0.94 -1.38 1.43; O -1.05 1.94 -0.47; O 0.94 -1.03 -1.80; O 1.97 -1.11 0.46; O 0.84 1.90 1.14; O -1.82 -1.30 -0.83; Si 2.10 -1.92 -0.99; Si 0.02 3.03 0.25; Si -2.19 -2.05 0.58; Si 1.29 1.16 2.57; O -0.09 0.43 3.10; O -1.19 -0.09 -2.95; Si 2.86 -0.22 1.58; Si -2.49 -0.52 -2.11; Si -0.66 -1.10 3.06; Si 0.25 -0.77 -3.29; Si -2.36 2.27 -1.46"}}}, "+3": {"mean_from_its_crystal_eV": {"r²SCAN": 3.65, "r²SCAN+rVV10": 3.44, "PBEsol": 3.5}, "mean_from_the_free_atom_eV": {"r²SCAN": -0.36, "r²SCAN+rVV10": -0.75, "PBEsol": -1.03, "HSE06": -0.15, "DD-PBE0": -0.34}, "r²SCAN_lowest_sites": {"cell 1": {"from_its_crystal_eV": 3.83, "charge_correction_in_that_eV": 3.42, "film's_bonds_changed": "none", "neighbours_Å": "O 2.07, O 2.15, O 2.18, O 2.19, O 2.29, O 2.76", "cell's_moment_μB": 0, "lowest_empty_level": {"over_the_film's_valence_edge_eV": -0.55, "share_on_the_guest": 0.84}, "atoms_within_3.6_Å_of_the_guest_xyz": "O -0.42 -1.40 -1.46; O -0.99 1.49 1.20; O 2.14 0.02 0.39; O -0.01 -2.05 0.78; O -0.54 0.90 -2.04; O -2.73 0.37 -0.19; Si -0.16 -2.86 -0.72; Si -0.52 -0.56 -2.93; Si -2.42 1.93 0.30; O 2.23 -0.64 -2.07; Si 3.28 -0.12 -0.94; O -1.78 2.81 -0.90; Si -0.90 2.55 -2.24; Si 2.97 0.41 1.85"}, "cell 2": {"from_its_crystal_eV": 3.47, "charge_correction_in_that_eV": 3.39, "film's_bonds_changed": "none", "neighbours_Å": "O 2.13, O 2.19, O 2.21, O 2.26, O 2.28, O 2.34, O 2.37", "cell's_moment_μB": 0, "lowest_empty_level": {"over_the_film's_valence_edge_eV": -0.34, "share_on_the_guest": 0.81}, "atoms_within_3.6_Å_of_the_guest_xyz": "O -0.82 -1.55 1.20; O -0.95 1.87 -0.63; O 1.96 -0.96 0.34; O 0.92 -0.92 -1.85; O -1.75 -1.11 -0.93; O 1.07 1.93 0.79; O 0.10 0.34 2.34; Si 1.51 1.26 2.27; Si -2.13 -2.10 0.34; Si 2.14 -1.83 -1.11; Si 0.13 3.06 -0.01; Si -0.50 -1.14 2.82; O -1.13 0.01 -3.07; Si 3.05 -0.15 1.38; Si -2.46 -0.42 -2.27; Si 0.28 -0.69 -3.40"}}}}, "run_times": ["the guest's starting places, by geometry alone, 2 runs: 8 to 10 s each on 4 vCPUs (AMD EPYC 9755).", "relaxations with a learned potential, and not DFT, 16 runs (111 atoms): 6 to 26 s each on one shared H100.", "relaxations at each charge, in r²SCAN at the searches' cutoff, in our DFT code, 2 runs (111 atoms): 115 to 139 s each on one H100.", "single points in r²SCAN, then r²SCAN+rVV10, then PBEsol, with the search for lower states, in our DFT code, 10 runs (110 to 111 atoms): 52 to 322 s each on 8 vCPUs (AMD EPYC, AMD EPYC 9755).", "single points in HSE06, then DD-PBE0, with the search for lower states, in our DFT code, 2 runs (110 atoms): 16 to 18 s each on one H200.", "single points in HSE06, then DD-PBE0, with the search for lower states, in our DFT code, 8 runs (111 atoms): 15 to 40 s each on one H100.", "relaxations of the film with the guest taken out, in r²SCAN at the searches' cutoff, in our DFT code, 2 runs (110 atoms): 373 to 458 s each on 4 vCPUs (AMD EPYC 9755).", "the free atom in r²SCAN, in our DFT code (1 atoms): 70 s on 8 vCPUs (AMD EPYC).", "the free atom in r²SCAN+rVV10, in our DFT code (1 atoms): 98 s on 8 vCPUs (AMD EPYC).", "the free atom in PBEsol, in our DFT code (1 atoms): 54 s on 8 vCPUs (AMD EPYC).", "the free atom in HSE06, in our DFT code (1 atoms): 101 s on 8 vCPUs (AMD EPYC).", "the free atom in DD-PBE0, in our DFT code (1 atoms): 282 s on 8 vCPUs (AMD EPYC 9755).", "the guest's own crystal, relaxed in r²SCAN, in our DFT code (2 atoms): 36 s on 8 vCPUs (AMD EPYC).", "the guest's own crystal, relaxed in r²SCAN+rVV10, in our DFT code (2 atoms): 35 s on 8 vCPUs (AMD EPYC).", "the guest's own crystal, relaxed in PBEsol, in our DFT code (2 atoms): 18 s on 8 vCPUs (AMD EPYC)."]}